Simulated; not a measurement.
{"formula": "V2O5", "space_group": "Pnma", "property": "point defect", "of": {"defect": "Nb on V's site", "site": ["V", "4c", 0.374, 0.25, 0.0168]}, "method": {"name": "HSE06 supercell at one k-point, with the atoms held where r²SCAN+rVV10 left them after a search in PBEsol, and corrected for its size", "program": "VASP 6.6.1, with our DFT code for the band gap and the permittivities, and pydefect 0.10.1 for the correction", "known_error": "This sort of defect wasn't checked systematically, but donors' levels deeper than 0.1 eV were 0.3 eV from measured ones on average, and anion vacancies' 0.5 eV."}, "notes": ["Charges from +2 to −2 were calculated, in a supercell of 84 atoms whose images lie 9.8 Å apart. There, at one mean-value k-point, away from Γ, VASP relaxed 16 defect structures with PBEsol, and then, with r²SCAN+rVV10, the best at each charge that the defect held. A relaxation stops, often at its first step in the second functional, once it is predicted to gain under 4 meV more in the first or 8 meV in the second, and that gain is counted. One that runs out of steps may have up to 50 meV left. The size correction (after Kumagai and Oba) uses a static permittivity of 7 to 21 by axis. Of two sites it is on the one that is lowest at a charge of 0, by 0.04 eV in PBEsol. Its other charges were started only there, and on another site its levels may differ.", "Where Nb has a partly filled d or f shell, its levels are less sure, since its structures and spins are r²SCAN's, and a hybrid too can misplace such a shell.", "An electron that might trap itself beside it wasn't sought. This Nb has no valence electron left to give once the defect's charge is 0, so at +2 the further holes are on the host's atoms, some of which may have formed a new bond. Only the nearest neighbours are listed, so longer bonds may be left out.", "The remaining notes are on the crystal's structure and ground state.", "In our tests on thirteen oxides of pentavalent V, the gap in r²SCAN was from 13% narrower than the measured one to 30% wider, and more often wider."], "caution": "Some of these results are doubtful; see the notes after them.", "structure": {"cell": {"a": 9.897, "b": 3.555, "c": 9.849}, "sites": [["V", "4c", 0.0703, 0.25, 0.1064], ["V", "4c", 0.374, 0.25, 0.0168], ["O", "4c", 0.0711, 0.25, 0.5372], ["O", "4c", 0.2441, 0.25, 0.1437], ["O", "4c", 0.2882, 0.25, 0.8826], ["O", "4c", 0.4359, 0.25, 0.544], ["O", "4c", 0.4955, 0.25, 0.2523]], "relaxed_in": "r²SCAN+rVV10", "starting_structure": "a calculated one from the Materials Project"}, "values": {"host_band_gap_eV": 3.56, "stable_charges": [2, 0], "transition_levels": [{"charges": "+2/0", "above_valence_band_eV": 1.26, "below_conduction_band_eV": 2.3}]}, "ground_state": {"method": "r²SCAN+rVV10", "program": "our DFT code", "energy_above_hull_meV_per_atom": 26, "magnetic_order": "none"}, "notes_on_the_results": {"notes": ["VASP then ran HSE06 on three of the defect's structures and on the perfect cell, with the atoms held. Those are the states that were stable in r²SCAN or might become so, and the hybrid hasn't tested any other charge. The valence-band top is the perfect cell's highest level, moved by r²SCAN's step from its k-point to the true top, and the gap of 3.6 eV is HSE06's by our DFT code.", "As the Fermi level rises through the gap, the defect's charge goes from +2 to 0. (+2/0) lies 1.26 eV above the valence-band top and 2.30 eV below the conduction-band bottom. It takes more than one electron at once (negative U), and there the charge +1 lies 0.48 eV higher. No negative state was found to be stable in the gap.", "Counting from the valence-band top, the study from r²SCAN+rVV10's energies, in the same gap, has (+2/0) at 1.13 eV.", "At a charge of 0, it has 4 O at 1.74 to 1.97 Å, where V had 4 O at 1.57 to 1.87 Å. At a charge of +2, it has 6 O at 1.92 to 2.07 Å, where V had 5 O at 1.57 to 2.02 Å, and lies 0.7 Å off the site, and one O atom has moved 1.2 Å off its site.", "At a charge of +2, HSE06 leaves a force of 1.1 eV/Å, net of any in the perfect cell, on an atom, so that state might gain up to some tenths of an eV by relaxing.", "In the study in r²SCAN, but for the move of the valence-band top to HSE06's, the last hole at a charge of +2 is bound hardly more deeply, if at all, than one that traps itself in the perfect crystal, which gains 0.51 eV with its self-interaction avoided. So it may belong or pass to the host, and that charge may not be stable. In such a compound of V, HSE06's gap may be too wide as well as too narrow, and the levels' depths err with it.", "The remaining notes are on the crystal's structure and ground state.", "The crystal lies 26 meV per atom above another structure of this formula, one from our own calculations in space group P4/n."]}, "run_times": {"this_property": ["Our DFT code, r²SCAN single point (28 atoms, 32 k-points): 16 s on 4 vCPUs (AMD EPYC).", "Our DFT code, r²SCAN single point (28 atoms, 108 k-points): 9 s on 16 vCPUs (AMD EPYC).", "Our DFT code, r²SCAN single point with band energies, 3 runs (28 atoms, 32 k-points): from 8 s (bands at 30 k-points) to 13 s (bands at 67 k-points) on 16 vCPUs (AMD EPYC), summing to 29 s.", "Our DFT code, r²SCAN single point with band energies (28 atoms, 72 k-points, bands at 4 k-points): 19 s on 4 vCPUs (AMD EPYC).", "Our DFT code, HSE06 single point with band energies (28 atoms, 32 k-points, bands at 2 k-points): 3.0 min on 16 vCPUs (AMD EPYC).", "Our DFT code, r²SCAN DFPT Γ-point phonons, permittivity and Born charges with their ground state (28 atoms, 40 k-points, further k-points of its own for the field's response): 83 s on 16 vCPUs (AMD EPYC).", "pydefect, finite-size charge corrections, 24 runs: 2 to 5 s each on 4 vCPUs, summing to 67 s.", "Its runs, timed or not, include those on the perfect crystal, and the semilocal search for the defect's structures."]}}